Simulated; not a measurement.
{"formula": "Y2FeZnC", "space_group": "P4/mmm", "property": "magnetic moments under pressure", "method": {"name": "r²SCAN, from cells of slightly less and more volume with the shape and atoms relaxed, at 0 K", "program": "dft", "known_error": "In our tests of r²SCAN on three strongly magnetic metals, the net moment's fall with pressure was within 12% of the measured one in two of them, but three times too small in YFe₂, and in 29 crystals whose d ln m/d ln V was 1 or more, another meta-GGA found no magnetic order in half, and typically differed by a factor of two in the rest."}, "notes": ["The remaining notes are on the crystal's structure and ground state.", "r²SCAN can give a metal moments that are too large, or that the real one lacks, and can choose the wrong order."], "structure": {"cell": {"a": 4.969, "c": 3.722}, "sites": [["Y", "2e", 0, 0.5, 0.5], ["Fe", "1a", 0, 0, 0], ["Zn", "1c", 0.5, 0.5, 0], ["C", "1b", 0, 0, 0.5]], "relaxed_in": "r²SCAN", "starting_structure": "a calculated one from the Alexandria database"}, "values": {"log_moment_slope_with_log_volume": 1.28, "hydrostatic_bulk_modulus_GPa": 93.2}, "ground_state": {"method": "r²SCAN", "program": "dft", "energy_above_hull_meV_per_atom": 0, "magnetic_order": "antiferromagnetic"}, "notes_on_the_results": {"notes": ["With 2% less and more volume (steps of 0.02 in ln V), and the shape and atoms relaxed, in the same magnetic order, the pressure changes by +1.94 and −1.79 GPa, which is a bulk modulus of 93.2 GPa. Each 1% of volume changes a by 0.35% and c by 0.29%.", "The integral of the spin density's size, which is 0.55 μB per atom, changes by −2.65% when squeezed and by +2.48% when stretched, so d ln m/d ln V is 1.28."]}, "run_times": {"this_property": ["r²SCAN relaxation in a fixed cell, 5 runs (10 atoms, 490 k-points, spin-polarised, 1 step): 23 to 31 s each on 16 vCPUs (Intel Xeon), summing to 2.1 min."]}}